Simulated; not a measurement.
{"film": "amorphous InGaZnO₄", "defect": "one H in an oxygen vacancy", "method": "Plane-wave PAW DFT in VASP 6.6.1, with the potentials In_d, Ga_d_GW, Zn, O and H, at 450 eV, in a periodic amorphous cell of about 72 metal atoms, made self-consistent at the one k-point (¼, ¼, ¼). Each run begins with a rough one in PBEsol, which in a charged cell gives a BRMIX warning, as it starts from neutral atoms. Every run is a single point at a structure that r²SCAN relaxed in our DFT code, in a cell that a learned potential had quenched. A defect's structure is a minimum from a search about one site. It needn't be the lowest there, nor its charge the stable one. The cell has one defect for about 100 O, and a uniform background cancels any charge. Its O are matched to the perfect film's by the least movement, which also names any vacant site, and a distance from the defect is from the nearest of that site and its H. r²SCAN and LAK are meta-GGAs, and HSE06 is a screened hybrid. A shift is a core electron's binding energy, as XPS sees it, less its element's mean in the perfect cell. An initial-state shift has no hole, and is that of the depth of r²SCAN's 1s level, for the metals too. A shift with the hole comes from the cost in total energy of taking an electron from one atom's O 1s, In 3d, Ga 2p or Zn 2p shell and out of the cell, while the valence electrons relax, without spin, and the atoms and the other core electrons are held. That cost less the 1s level's depth is set against its mean over eight O, or two atoms of that metal, drawn at random from the perfect cell, and the difference is added to the initial-state shift. A defect's cell is aligned with the perfect one on the levels of the half of the atoms that lie furthest from the defect. The atoms described are any hydroxyl's O, the nearest metal to any H on metal and, where electrons are trapped, the nearby metal or pair of metals whose spheres gain most s electrons in r²SCAN. Beside an H, those must also match the metals that hold the electrons in our DFT code. If that leaves no O or no metal, the most changed one is added, which is that within 4 Å whose 1s level the defect moves most, up or down. In, Ga and Zn count as bonded to O within 2.65, 2.35 and 2.5 Å, and to H within 2.45, 2.2 and 2.25, and H to O within 1.3.", "film's_making": "The film is modelled by 8 cubic, periodic and stoichiometric cells of 168 atoms, with no surface and no hydrogen of their own. A learned potential cooled each from a melt, at 10 K/ps from 1,900 to 700 K, at no pressure. r²SCAN relaxed the cells to zero pressure, though a cube keeps a shear stress of about 1 GPa, and aged them: it put a vacancy (neutral, and +2) or a proton at each O, or a hydride beside each metal atom, relaxed, undid that and relaxed again, and kept any form that was over 0.04 eV lower with no O–O or metal–metal bond. A wider search can still find lower ones. A sputtered or ALD film isn't made so, and its structure may differ.", "known_errors": "An initial-state shift can have the wrong sign beside a defect: in our first 450 or so defects, r²SCAN's hole added 0.4 to 1.0 eV at a hydroxyl, and took 0.3 to 1.0 eV from a metal with trapped electrons, 0.2 ± 0.1 from a hydride's metal and 0.1 ± 0.2 from an O beside a vacancy. Beside a charged defect that was alone, with no free carriers, the shifts would be roughly 0.2 eV higher for each positive charge and lower for each negative one, which can be 100% of them, and that isn't added. The few drawn atoms leave the zero of the shifts with a hole unsure by about 0.04 eV, or 8% of a shift of 0.5 eV. In five defects' cells, a cutoff of 600 eV or four k-points moved r²SCAN's shifts by at most 0.01 eV, or 2% of their mean size. Between gases, such shifts were within about 5% of those of PySCF with all electrons, though each metal had only two or three gases. No larger cell was tried, and no second code has repeated a film.", "lab_check": "Against hydroxyls' measured O 1s shifts in eight crystalline hydroxides and oxyhydroxides, r²SCAN's were 14% (0.16 eV) off on average, mostly too small, which passes our bar of 25%. LAK's and HSE06's were 12% off. In amorphous InGaZnO₄, ZnGa₂O₄ and ZnAl₂O₄, seven separations of O 1s from a metal's line, less the same in that metal's own oxide, were 92% (0.23 eV) off in r²SCAN, which misses that bar, though the sources themselves scatter by 0.1 to 0.3 eV. The shifts of metal–metal bonds in GaSe and InSe had the right sign and were 33% too small, but are too few for a test. No shift at a vacancy or a hydride was checked.", "series": "XPS shifts: single H atoms in oxygen vacancies in amorphous InGaZnO₄", "cell": {"name": "cell 4, site 136", "atoms_with_no_defect": "In24 Ga24 Zn24 O96", "side_Å": 12.96, "film's_density_g/cm³": 5.84}, "charge": "−1", "hydrogen_is": "H on metal", "metals_about_the_vacant_site_in_the_perfect_film": "In3Ga", "atoms_within_4_Å_of_the_defect_or_described_below,_by_their_numbers_in_this_cell,_xyz_in_Å": "the vacant site: -0.83 -1.62 3.00; H 167: 0.00 0.00 0.00; In 23: -1.03 -2.60 4.24; Ga 31: 0.48 1.41 0.64; In 8: 0.85 -1.55 2.40; In 17: 0.17 -1.28 -1.27; O 105: -0.57 -1.99 0.88; In 18: -2.09 -0.70 1.49; O 132: -0.72 2.09 -0.70; O 138: -1.28 1.24 1.83; O 98: 2.26 1.26 -0.37; O 117: 1.38 0.51 2.28; O 121: -3.38 -0.33 3.14; O 137: 2.08 -1.81 -0.85; O 136: 0.68 0.11 -2.81; Ga 44: -2.41 1.44 -0.96; O 164: -2.64 -3.97 3.60; O 153: 0.05 -4.49 3.58; O 165: -3.04 -0.14 -0.29; O 166: -2.63 -1.85 5.66; O 118: -3.65 -2.40 1.41; O 131: 2.43 -2.07 3.86; Zn 51: -3.10 0.00 5.04; O 92: 0.01 -2.56 6.24; O 77: -1.16 -2.62 -1.99; O 147: 1.08 3.13 1.22; In 21: 3.50 -0.47 -0.18; O 157: 2.07 -3.32 1.67; Ga 38: -3.14 -4.14 1.83; In 7: 0.36 -4.76 1.47; In 11: 2.28 1.47 -2.59; O 123: -1.64 -4.60 0.87; Ga 47: -4.63 -1.62 2.78; O 150: -1.92 1.52 4.93; Zn 58: -0.36 3.27 -2.12; O 141: -2.29 1.44 -2.89", "about_this_form": ["A wider search in r²SCAN has since found a lower form at this site and charge.", "Its H is bonded as at charge +1, and metals nearby trap the two further electrons. Except in Ga-rich films with no In, such forms nearly always lie over their site's form at +1 in HSE06, even with the Fermi level at the conduction edge."], "atoms": [{"line": "O 1s of atom 105", "is": "the most changed O within 4 Å", "neighbours_(and_how_many_O_each_metal_has)": "In at 2.08 Å (5 O), In at 2.12 Å (4 O), In at 2.38 Å (4 O); H at 2.25 Å", "from_the_defect_Å": 2.16, "in_the_perfect_film": "Ga at 2.02 Å (6 O), In at 2.11 Å (4 O), In at 2.16 Å (5 O), In at 2.29 Å (6 O)", "moved_from_there_Å": 1.45, "initial-state_shift_in_r²SCAN_eV": -0.62, "of_which_the_change_from_the_perfect_film_eV": -0.59, "shift_with_the_hole_eV": {"r²SCAN": -1.23, "LAK": -1.27, "HSE06": -1.27}}, {"line": "Ga 2p of atom 31", "is": "the nearest metal to an H on metal", "neighbours": "O at 1.91, 1.93, 2.05, 2.07 and 2.13 Å; H at 1.62 Å; nearest metal In at 2.97 Å", "from_the_defect_Å": 1.62, "in_the_perfect_film": "O at 1.92, 1.96, 2.02, 2.03, 2.07 and 2.09 Å; nearest metal In at 3.01 Å", "moved_from_there_Å": 0.19, "initial-state_shift_in_r²SCAN_eV": -0.18, "of_which_the_change_from_the_perfect_film_eV": 0.09, "shift_with_the_hole_eV": {"r²SCAN": -0.41, "LAK": -0.4, "HSE06": -0.43}}, {"line": "In 3d of atom 23", "is": "a metal with a share of the trapped electrons", "neighbours": "O at 2.21, 2.25, 2.26 and 2.28 Å; nearest metal In at 2.83 Å", "from_the_defect_Å": 1.59, "in_the_perfect_film": "O at 2.04, 2.14, 2.15, 2.18, 2.22 and 2.45 Å; nearest metal Ga at 2.95 Å", "moved_from_there_Å": 0.48, "s_electrons_gained_in_r²SCAN": 0.2, "initial-state_shift_in_r²SCAN_eV": 0.49, "of_which_the_change_from_the_perfect_film_eV": 0.52, "shift_with_the_hole_eV": {"r²SCAN": -0.11, "LAK": -0.03, "HSE06": -0.14}}, {"line": "In 3d of atom 8", "is": "a metal with a share of the trapped electrons", "neighbours": "O at 2.12, 2.13, 2.21 and 2.27 Å; nearest metal In at 2.83 Å", "from_the_defect_Å": 1.78, "in_the_perfect_film": "O at 2.06, 2.12, 2.15, 2.16 and 2.17 Å; nearest metal In at 3.14 Å", "moved_from_there_Å": 0.3, "s_electrons_gained_in_r²SCAN": 0.07, "initial-state_shift_in_r²SCAN_eV": 0.43, "of_which_the_change_from_the_perfect_film_eV": 0.34, "shift_with_the_hole_eV": {"r²SCAN": -0.09, "LAK": -0.08, "HSE06": -0.13}}], "other_atoms_within_4_Å": {"columns": "the atom (and its neighbours), its distance from the defect in Å, its initial-state shift in r²SCAN, and the change in that from the perfect film, in eV", "rows": ["In 17 (4 O and 1 H, was 4 O) 1.81 -0.13 -0.01", "In 18 (5 O, was 6 O) 2.17 0.01 0.27", "O 132 (Ga2Zn) 2.32 -0.61 -0.28", "O 138 (InGa2) 2.55 -0.16 0.15", "O 98 (In2GaZn) 2.61 0.06 0.01", "O 117 (In3Ga) 2.71 -0.34 0.22", "O 121 (InGaZn) 2.87 -0.13 0.25", "O 137 (In2Ga) 2.88 -0.57 0.00", "O 136 (In2Zn) 2.89 -0.50 -0.18", "Ga 44 (4 O) 2.96 -0.28 -0.10", "O 164 (InGa2) 3.03 0.20 0.11", "O 153 (In2Ga) 3.06 -0.27 -0.11", "O 165 (InGaZn) 3.06 -0.04 0.15", "O 166 (In2Zn2) 3.22 0.32 -0.05", "O 118 (InGa2Zn) 3.33 0.36 0.03", "O 131 (In3Ga) 3.40 0.30 0.05", "Zn 51 (4 O) 3.46 0.09 0.08", "O 92 (In3Zn) 3.48 0.17 -0.11", "O 77 (In2Ga) 3.49 -0.17 -0.02", "O 147 (InGa2Zn) 3.53 -0.04 0.16", "In 21 (6 O) 3.53 -0.11 0.07", "O 157 (In2Ga2) 3.61 -0.07 -0.26", "Ga 38 (4 O) 3.61 -0.01 0.09", "In 7 (5 O) 3.68 0.10 -0.10", "In 11 (6 O) 3.75 -0.06 0.04", "O 123 (InGa2) 3.75 0.05 -0.19", "Ga 47 (4 O) 3.81 0.01 0.02", "O 150 (Ga2Zn) 3.84 0.47 0.04", "Zn 58 (4 O) 3.91 -0.09 -0.10", "O 141 (GaZn3) 3.96 0.01 -0.07"]}, "initial-state_shifts_in_r²SCAN_of_the_cell's_95_O": {"mean_change_from_the_perfect_film_of_the_21_within_4_Å_eV": -0.03, "greatest_eV": {"here": 1.08, "at_the_same_sites_in_the_perfect_film": 1.13}, "number_over_+0.8_eV": {"here": 1, "at_the_same_sites_in_the_perfect_film": 1}}, "rough_addition_to_the_shifts_beside_the_defect_if_it_were_alone,_with_no_background_or_free_carriers,_as_a_point_charge_in_the_film's_calculated_static_permittivity_eV": -0.2, "mean_seconds_for_one_hole_on_16_vCPUs,_with_the_last_two_starting_from_r²SCAN's_orbitals": {"the start in PBEsol": 233, "r²SCAN": 398, "LAK": 520, "HSE06": 2552}, "run_times": ["r²SCAN ground state, with core levels and field gradients, in VASP, 2 runs (168 atoms): 583 to 1,881 s each on 16 vCPUs (AMD EPYC, Intel Xeon).", "single points with a core hole in r²SCAN, then LAK, then HSE06, in VASP, 4 runs (168 atoms): 3,495 to 4,169 s each on 16 vCPUs (AMD EPYC, Intel Xeon).", "LAK ground state, with core levels and field gradients, in VASP (168 atoms): 1,186 s on 16 vCPUs (AMD EPYC).", "HSE06 ground state, with core levels and field gradients, in VASP (168 atoms): 2,515 s on 16 vCPUs (AMD EPYC)."]}